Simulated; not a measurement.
{"formula": "YbCl2", "space_group": "Pbca", "property": "relaxed structure and ground state", "method": {"name": "r²SCAN+D4", "program": "dft", "in_general": "The crystal is relaxed with density functional theory in a plane-wave PAW code, using r²SCAN+D4, with spin. That is r²SCAN, a meta-GGA functional, with the D4 correction for dispersion forces. DFT starts from a learned potential's guess (PET-MAD or PET-OMat) where that lies near the starting structure, and from the starting structure too where the guess goes far. A few collinear magnetic orders are tried wherever a moment survives, and the relaxation keeps the starting symmetry unless such an order lowers it. All this is at 0 K, for perfectly ordered crystals, without zero-point energy, spin–orbit coupling or a Hubbard U. D4 adds an attraction between pairs of atoms, whose strength goes by their elements, their numbers of neighbours and their estimated charges, and a term for triples. For many elements the pairs' strength can change abruptly with the number of neighbours, which put steps of up to 40 meV per atom in the energies of their measured crystals as we scaled the cells. Such steps turned up with Be, Na, Mg, K, Ca, Cr, Mn, Fe, Co, Ni, Rb, Sr, Tc, Ru, Pd, In, Sn, Cs, Ba, Eu, Re, Os, Tl and Pb, though seldom with some of them. Smaller ones, of up to about 7 meV per atom, also turned up with some of the other elements, most often Mo and W.", "caveats": ["r²SCAN binds trivalent Yb too weakly, by about 0.6 eV for each Yb atom beyond its usual error, and divalent YbCl₂ by 0.4, in our tests against measurement."]}, "notes": ["r²SCAN binds trivalent Yb too weakly, by about 0.6 eV for each Yb atom beyond its usual error, and divalent YbCl₂ by 0.4, in our tests against measurement."], "caution": "Some of these results are doubtful; see the notes after them.", "values": {"volume_Å3_per_atom": 24.49, "density_g_per_cm3": 5.51, "formation_energy_eV_per_atom": -2.682, "band_gap_eV": 1.39, "least_direct_gap_eV": 1.39, "magnetic_order": "none"}, "structure": {"cell": {"a": 6.617, "b": 12.914, "c": 6.878}, "sites": [["Yb", "8c", 0.2292, 0.1111, 0.0471], ["Cl", "8c", 0.0033, 0.0314, 0.7348], ["Cl", "8c", 0.1514, 0.705, 0.3877]], "relaxed_in": "r²SCAN+D4", "starting_structure": "a calculated one from the Materials Project", "before_relaxation": {"space_group": "Pbca", "cell": {"a": 6.635, "b": 13.047, "c": 6.851}, "sites": [["Yb", "8c", 0.2323, 0.1123, 0.0446], ["Cl", "8c", 0.0001, 0.0276, 0.7378], ["Cl", "8c", 0.1372, 0.7086, 0.379]]}}, "notes_on_the_results": {"notes": ["Relaxed YbCl₂: space group Pbca, 24 atoms in the primitive cell, 24.49 Å³ per atom, 5.51 g/cm³", "Neighbours: Yb has 7 Cl at 2.73 to 2.86 Å. Cl1 has 4 Yb at 2.81 to 2.86 Å. Cl2 has 3 Yb (1 at 2.73, 1 at 2.75 and 1 at 2.83 Å).", "DFT ends in this structure both from the starting structure and from a learned potential's guess.", "Formation energy: −2.682 eV per atom, from fcc Yb (space group Fm-3m) and Cl₂ molecules.", "Magnetism: no moments survive from a start with parallel spins.", "Band gap (r²SCAN+D4): 1.39 eV, direct, at Γ. The valence bands are as high at the zone-boundary point k = (0.5, 0, 0), to within 0.01 eV. But r²SCAN puts ytterbium's filled 4f states too high, so the real gap may be much wider. Here k is in the reciprocal axes of the conventional cell."], "on_the_method": {"caveats": ["The valence bands are as high at the zone-boundary point k = (0.5, 0, 0), to within 0.01 eV. But r²SCAN puts ytterbium's filled 4f states too high, so the real gap may be much wider."]}}, "run_times": {"this_calculation": ["r²SCAN+D4 single point, 2 runs (24 atoms, 18 k-points, spin-polarised): 95 s to 1.7 min each on 4 vCPUs (AMD EPYC).", "r²SCAN+D4 single point (24 atoms, 64 k-points): 10 s on 16 vCPUs (AMD EPYC).", "r²SCAN+D4 relaxation, 2 runs (24 atoms, 18 k-points): 32 s (6 steps) and 36 s (4 steps) on 16 vCPUs.", "r²SCAN+D4 single point with band energies, 2 runs (24 atoms, 18 k-points): 13 s (bands at 22 k-points) and 18 s (bands at 48 k-points) on 16 vCPUs (AMD EPYC).", "Together these used 42 vCPU-minutes."]}}